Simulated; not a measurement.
{"material": "amorphous SiO₂/largely crystalline HfO₂ with an oxide layer of 75% Ac and 25% Ga", "family": "dipole layers between amorphous silica and largely crystalline hafnia", "design": {"dopant": "Ac", "codopant": "Ga", "share": 25}, "added_cations_1e14_per_cm2": {"Ac": 5.44, "Ga": 1.81}, "method": "Learned potentials made this structure. NEP89 quenched the two films, and PET-MAD relaxed them, and then, with every mass set to 25 u, melted the middle of the stack at 5000 K, held it at 3200 K for 4.5 ps, cooled it to 1400 K in 9 ps and then to 100 K, and relaxed it. r²SCAN at 500 eV (PAW, Γ point, dipole correction) then relaxed it for up to 12 steps, towards 0.12 eV/Å. Atoms tagged 0 stayed where the potentials put them, and those tagged 2 moved as one body. The undoped stacks' and crystalline oxides' values were calculated beforehand in the DFT code, with the same PAW files. A threshold shift is the vacuum step of a blank, which is the same stack with a layer of HfO₂, less this stack's.", "check_against_measurements": "This method missed its check: for six elements, differences between mean shifts were 0.32 V off, where 0.25 was allowed and predicting no change gives 0.44. That supports a large change's direction, and not its size. The other quantities are unchecked. No measured shift was compared for Ac. No measured shift was compared for Ga.", "limits": "There is no silicon channel, gate metal or fixed charge, and the layer was put at the interface by hand. The potentials have no explicit long-range electrostatics. PET-MAD's energies favour large dipoles more than r²SCAN's do, so it probably exaggerates differences between layers. The slab's free faces can set its gap. The melt's height is fixed by an assumed volume for each oxide, which the added thickness mostly repeats.", "note": "This is one small glass. Its step scatters from glass to glass by 0.6 to 1.2 V, depending on the layer, so only the mean of many is a prediction. A state's shares are as the DFT code divides it among the atoms, and another division would give other shares.", "zero_of_the_shifts": "The blank only adds HfO₂ to HfO₂, which should shift nothing, yet its vacuum step lies 0.26 ± 0.05 V from that of the stack with no layer, for an unknown cause. So the zero of these shifts is unsure by about that much, and those from the blank were mostly more negative than the measured ones.", "threshold_shift_of_all_cells_V": {"mean": -0.491, "standard_error": 0.072, "cells": 126, "mean_from_the_stack_with_no_layer": -0.238}, "r2SCAN": {"vacuum_step_hafnia_less_silica_eV": -1.177, "slab_gap_eV": 3.776, "highest_filled_state_shares": {"O": 0.95, "Si": 0.01, "Hf": 0.0, "Ac": 0.04, "Ga": 0.0}, "lowest_empty_state_shares": {"O": 0.51, "Si": 0.05, "Hf": 0.3, "Ac": 0.1, "Ga": 0.04}, "threshold_shift_V": -0.218, "largest_force_left_eV_per_angstrom": 0.074, "dopants": {"Ac": {"effective_coordination_number": 6.11, "oxygen_bond_angstrom": 2.561, "share_of_its_oxygens_on_Si": 0.46, "share_of_its_oxygens_on_Hf": 0.58}, "Ga": {"effective_coordination_number": 3.87, "oxygen_bond_angstrom": 1.881, "share_of_its_oxygens_on_Si": 0.5, "share_of_its_oxygens_on_Hf": 0.5}}, "Si_O_Si_bridges": 41, "oxygens_on_one_Si": 14, "O_O_bonds": 0}, "structure_from_the_learned_potentials": {"cell_angstrom": [10.5, 10.5, 30.0], "elements": "O O Si O Si O O O O O Si Si O O O O O O O Si O O Si O O O O O Si O O O O Si O Si O Si O O Si O O O Si O O O Si O Si Si Si Si Si O O O O O O O O O Si Si Si Si O Si O Si O O O Hf O O O O O O O Hf Hf O O O O O Hf Hf O O O O O O Hf Hf O O Hf O Hf O O Hf Hf O Hf Hf O O Hf O Hf O O Hf O O O O O O Hf O Hf O O Hf O O O Hf O Hf Hf O O Hf Hf O O O Ac O Ac O O Ac Ac O O O Ac O O Ga O Ga Ac O", "tags": "11101100100001111100010011001010101110101001101101000000001100000111111121221212111222211121221111211111122112211222122221212222112211121122211211111111111111111111", "positions_angstrom": [[1.977, 2.673, 18.439], [10.242, 4.602, 9.73], [1.275, 0.68, 9.456], [2.556, 7.418, 8.888], [3.152, 1.564, 11.73], [4.781, 5.529, 15.168], [2.048, 0.667, 8.06], [3.734, 3.728, 6.127], [1.284, 9.636, 10.0], [0.396, 8.59, 7.843], [4.088, 7.032, 8.537], [5.14, 9.681, 7.008], [4.251, 5.845, 7.45], [4.46, 0.494, 11.436], [4.694, 8.309, 12.257], [8.582, 2.083, 11.15], [0.353, 7.22, 10.163], [0.81, 5.316, 12.086], [7.866, 5.01, 7.738], [4.957, 4.532, 6.811], [5.914, 10.472, 8.21], [8.172, 10.492, 9.594], [1.022, 4.642, 8.701], [4.654, 8.32, 7.747], [7.466, 1.828, 13.618], [6.118, 9.037, 10.303], [7.579, 8.41, 8.039], [7.849, 2.363, 8.477], [8.513, 2.668, 12.667], [9.134, 9.117, 5.966], [7.836, 4.156, 12.629], [1.551, 3.405, 7.789], [7.114, 4.388, 10.098], [1.189, 8.236, 9.191], [7.904, 10.197, 14.973], [10.371, 5.83, 10.832], [6.315, 6.174, 11.946], [7.139, 3.821, 8.557], [3.257, 4.459, 16.937], [9.204, 5.132, 5.595], [1.785, 3.965, 17.484], [6.347, 9.361, 5.933], [3.873, 10.435, 6.335], [2.263, 4.94, 9.713], [6.85, 0.344, 13.926], [7.524, 7.031, 5.852], [3.656, 6.071, 12.28], [2.156, 1.553, 10.455], [2.306, 0.413, 6.477], [3.489, 3.157, 11.895], [7.704, 5.474, 6.189], [7.001, 9.549, 9.033], [0.225, 5.644, 5.982], [2.143, 3.384, 6.247], [7.676, 8.526, 6.413], [5.615, 3.677, 8.028], [6.231, 4.824, 5.783], [2.024, 1.841, 5.744], [4.823, 6.69, 9.925], [10.306, 1.367, 9.286], [0.423, 7.21, 5.526], [0.58, 5.734, 7.576], [1.295, 9.807, 5.811], [1.266, 4.502, 5.418], [0.193, 8.676, 6.251], [4.896, 6.801, 11.516], [7.504, 5.199, 11.426], [8.732, 1.507, 9.62], [8.854, 6.105, 11.366], [3.509, 4.512, 15.268], [3.834, 3.014, 14.922], [5.43, 9.711, 11.613], [9.188, 6.877, 22.747], [3.786, 3.001, 20.386], [7.438, 9.63, 24.521], [5.691, 8.341, 24.141], [3.995, 0.208, 20.906], [2.192, 4.357, 22.558], [1.826, 8.023, 17.91], [3.942, 1.947, 24.58], [1.544, 5.187, 18.578], [4.252, 0.939, 17.185], [0.436, 5.511, 20.89], [9.194, 3.098, 24.146], [0.44, 0.513, 23.047], [5.696, 4.349, 22.561], [0.444, 1.947, 24.574], [9.332, 2.722, 18.866], [0.392, 0.194, 20.963], [6.01, 8.058, 18.615], [9.189, 8.342, 24.14], [9.163, 9.339, 20.43], [3.935, 9.631, 24.515], [7.439, 7.189, 24.568], [3.894, 5.475, 20.761], [3.853, 8.275, 20.128], [7.415, 8.186, 20.772], [8.946, 8.059, 18.734], [7.44, 5.758, 23.041], [7.546, 1.557, 19.258], [7.548, 0.247, 20.896], [0.499, 8.221, 20.238], [5.659, 9.258, 20.474], [0.677, 10.346, 16.123], [2.194, 9.349, 20.466], [3.937, 7.191, 24.567], [3.94, 4.386, 24.513], [2.161, 4.288, 20.515], [0.43, 1.458, 19.387], [0.435, 9.632, 24.512], [3.938, 5.76, 23.041], [7.451, 6.742, 19.31], [7.4, 5.51, 20.912], [7.444, 1.945, 24.582], [3.94, 0.513, 23.053], [0.442, 4.388, 24.509], [3.609, 7.183, 14.332], [5.694, 9.6, 22.563], [2.19, 6.88, 22.743], [5.694, 3.095, 24.148], [2.193, 1.627, 22.759], [9.278, 0.239, 18.942], [5.69, 6.874, 22.751], [2.159, 0.282, 19.077], [2.187, 9.603, 22.557], [9.192, 4.352, 22.558], [2.193, 3.099, 24.143], [5.693, 1.624, 22.766], [4.027, 1.372, 19.12], [0.55, 2.955, 20.714], [9.19, 1.628, 22.762], [7.441, 0.51, 23.054], [9.096, 5.507, 18.875], [5.42, 0.428, 14.66], [10.425, 6.996, 16.505], [2.189, 8.343, 24.137], [2.047, 8.25, 14.714], [5.639, 4.143, 20.362], [0.439, 5.762, 23.036], [7.444, 4.386, 24.516], [9.184, 9.603, 22.561], [9.263, 4.163, 20.421], [0.143, 6.916, 18.613], [0.44, 7.192, 24.563], [0.765, 3.647, 16.297], [7.421, 1.488, 17.15], [2.948, 0.73, 15.191], [5.994, 5.328, 18.667], [3.964, 6.851, 18.096], [7.472, 3.056, 20.62], [5.816, 0.184, 19.085], [9.438, 1.545, 15.774], [10.161, 5.129, 14.681], [4.488, 8.1, 15.864], [2.351, 5.492, 14.669], [9.856, 2.762, 13.555], [6.146, 9.798, 16.757], [5.729, 2.713, 18.837], [6.702, 10.037, 12.545], [1.009, 8.533, 16.244], [2.446, 0.956, 13.017], [2.541, 4.672, 11.499], [6.278, 3.543, 16.471], [8.388, 3.977, 15.741]]}, "structure_after_r2SCAN": {"cell_angstrom": [10.5, 10.5, 30.0], "elements": "O O Si O Si O O O O O Si Si O O O O O O O Si O O Si O O O O O Si O O O O Si O Si O Si O O Si O O O Si O O O Si O Si Si Si Si Si O O O O O O O O O Si Si Si Si O Si O Si O O O Hf O O O O O O O Hf Hf O O O O O Hf Hf O O O O O O Hf Hf O O Hf O Hf O O Hf Hf O Hf Hf O O Hf O Hf O O Hf O O O O O O Hf O Hf O O Hf O O O Hf O Hf Hf O O Hf Hf O O O Ac O Ac O O Ac Ac O O O Ac O O Ga O Ga Ac O", "tags": "11101100100001111100010011001010101110101001101101000000001100000111111121221212111222211121221111211111122112211222122221212222112211121122211211111111111111111111", "positions_angstrom": [[2.306, 2.035, 18.302], [10.246, 4.591, 9.72], [1.261, 0.675, 9.454], [2.556, 7.418, 8.888], [3.072, 1.495, 11.786], [4.897, 5.045, 15.026], [2.048, 0.667, 8.06], [3.734, 3.728, 6.127], [1.285, 9.632, 9.996], [0.396, 8.59, 7.843], [4.088, 7.032, 8.537], [5.14, 9.681, 7.008], [4.251, 5.845, 7.45], [4.38, 0.421, 11.444], [4.732, 8.266, 12.18], [8.544, 2.041, 11.11], [0.347, 7.211, 10.159], [0.828, 5.283, 12.062], [7.866, 5.01, 7.738], [4.957, 4.532, 6.811], [5.914, 10.472, 8.21], [8.172, 10.471, 9.59], [1.022, 4.642, 8.701], [4.654, 8.32, 7.747], [7.496, 1.659, 13.595], [6.033, 8.976, 10.19], [7.579, 8.41, 8.039], [7.849, 2.363, 8.477], [8.524, 2.55, 12.648], [9.134, 9.117, 5.966], [7.862, 4.056, 12.637], [1.551, 3.405, 7.789], [7.113, 4.36, 10.102], [1.189, 8.236, 9.191], [8.184, 9.819, 14.573], [10.372, 5.814, 10.833], [6.33, 6.108, 11.96], [7.139, 3.821, 8.557], [3.536, 3.769, 16.707], [9.204, 5.132, 5.595], [2.086, 3.287, 17.297], [6.347, 9.361, 5.933], [3.873, 10.435, 6.335], [2.273, 4.927, 9.699], [7.047, 0.077, 13.726], [7.524, 7.031, 5.852], [3.693, 5.997, 12.219], [2.103, 1.547, 10.48], [2.306, 0.413, 6.477], [3.421, 3.091, 11.95], [7.704, 5.474, 6.189], [7.001, 9.549, 9.033], [0.225, 5.644, 5.982], [2.143, 3.384, 6.247], [7.676, 8.526, 6.413], [5.615, 3.677, 8.028], [6.231, 4.824, 5.783], [2.024, 1.841, 5.744], [4.846, 6.63, 9.893], [10.292, 1.341, 9.238], [0.423, 7.21, 5.526], [0.58, 5.734, 7.576], [1.295, 9.807, 5.811], [1.266, 4.502, 5.418], [0.193, 8.676, 6.251], [4.936, 6.764, 11.478], [7.526, 5.125, 11.454], [8.723, 1.488, 9.598], [8.855, 6.052, 11.368], [3.72, 3.908, 15.022], [4.167, 2.442, 14.669], [5.404, 9.668, 11.52], [9.448, 6.075, 22.494], [4.088, 2.19, 20.25], [7.698, 8.828, 24.267], [5.951, 7.539, 23.888], [4.28, -0.586, 20.662], [2.452, 3.555, 22.304], [2.103, 7.475, 18.144], [4.202, 1.145, 24.326], [1.898, 4.512, 18.389], [4.521, 0.375, 16.951], [0.712, 4.738, 20.618], [9.454, 2.296, 23.892], [0.7, -0.289, 22.793], [5.956, 3.547, 22.307], [0.704, 1.145, 24.321], [9.608, 1.948, 18.582], [0.656, -0.56, 20.68], [6.324, 7.328, 18.354], [9.449, 7.54, 23.886], [9.401, 8.584, 20.22], [4.195, 8.829, 24.262], [7.699, 6.388, 24.314], [4.155, 4.677, 20.511], [4.17, 7.482, 19.968], [7.654, 7.398, 20.578], [9.254, 7.273, 18.62], [7.7, 4.956, 22.788], [7.808, 0.801, 19.003], [7.76, -0.529, 20.66], [0.7, 7.437, 20.284], [5.938, 8.508, 20.218], [0.933, 9.86, 16.379], [2.461, 8.545, 20.138], [4.197, 6.39, 24.314], [4.2, 3.585, 24.26], [2.458, 3.428, 20.251], [0.699, 0.643, 19.064], [0.696, 8.831, 24.258], [4.198, 4.958, 22.788], [7.714, 5.982, 19.101], [7.631, 4.728, 20.68], [7.704, 1.143, 24.329], [4.201, -0.289, 22.8], [0.702, 3.586, 24.255], [3.658, 6.64, 14.302], [5.954, 8.798, 22.309], [2.451, 6.078, 22.49], [5.954, 2.294, 23.894], [2.453, 0.826, 22.506], [9.496, -0.536, 18.724], [5.95, 6.072, 22.497], [2.478, -0.415, 18.86], [2.448, 8.801, 22.304], [9.452, 3.55, 22.304], [2.453, 2.297, 23.89], [5.953, 0.822, 22.512], [4.326, 0.634, 18.907], [0.805, 2.151, 20.438], [9.451, 0.826, 22.508], [7.702, -0.292, 22.801], [9.373, 4.741, 18.708], [5.655, -0.056, 14.52], [10.812, 6.398, 16.601], [2.449, 7.542, 23.883], [2.142, 7.736, 14.838], [5.911, 3.395, 20.137], [0.699, 4.96, 22.782], [7.705, 3.584, 24.262], [9.444, 8.801, 22.307], [9.54, 3.333, 20.162], [0.453, 6.12, 18.715], [0.7, 6.39, 24.31], [1.031, 2.999, 16.147], [7.669, 0.796, 16.93], [3.183, 0.013, 15.018], [6.226, 4.601, 18.457], [4.256, 6.11, 17.919], [7.766, 2.276, 20.385], [6.082, -0.57, 18.801], [9.694, 1.133, 15.611], [10.32, 4.723, 14.714], [4.667, 7.622, 15.699], [2.493, 4.86, 14.495], [9.93, 2.555, 13.406], [6.484, 9.124, 16.461], [5.993, 1.978, 18.65], [6.794, 10.037, 12.24], [1.22, 8.035, 16.459], [2.338, 0.837, 13.032], [2.516, 4.592, 11.478], [6.372, 2.776, 16.236], [8.578, 3.428, 15.72]]}, "run_times": ["melt and quench of 2 cells with the learned potential PET-MAD, 64 runs (164 atoms): 3,773 to 7,438 s each on 4 vCPUs (AMD EPYC).", "r²SCAN relaxation, 128 runs (164 atoms): 340 to 8,489 s each on 16 vCPUs (AMD EPYC, Intel Xeon).", "HSE06 single point, 4 runs (164 atoms): 819 to 1,460 s each on 16 vCPUs (AMD EPYC)."]}